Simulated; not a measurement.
{"defect": "a vacancy of N", "place": "in the electrode's outer plane at interface 1", "stack": "monoclinic ZrO₂(010) between TiN(001) electrodes with 5.5 more O per nm²", "series": ["The electrode's outermost N site at interface 1, in a stack of monoclinic ZrO₂(010) between TiN(001) electrodes with 5.5 more O per nm², by what takes it", "A vacancy of N, in a stack of monoclinic ZrO₂(010) between TiN(001) electrodes with 5.5 more O per nm², by its depth"], "model": "The clean cell has 300 atoms and an area of 108 Å², with sides of 10.7 and 10.8 Å. It repeats the electrode and the oxide with no vacuum, so it's a shorted capacitor with two interfaces, whose outer planes of metal are 22.0 Å apart. The electrode is 5 atomic planes of rock-salt TiN(001). It's strained by +3.3% and −2.3% in the plane, to fit the oxide, which has r²SCAN's lattice. The oxide has 6 O atoms beyond its formula for each interface. From interface 1 to 2, its planes of 8 cations have 14, 16, 16, 16, 16, 16, 16 and 14 O atoms before, between and after them. The learned potential PET-MAD annealed its faces from 2200 K, with springs that kept the electrode whole and the layers from mixing. r²SCAN took the lowest of 3 such stacks, tried 14 local disturbances on it (none of the last round lowered it by over 0.06 eV), and relaxed its atoms and period. It is one model, and a real interface has many structures.", "method": "Plane-wave PAW DFT, with waves that fade out about a cutoff of 510 eV and end at 561, a shifted 2×2×1 k-mesh and 0.2 eV of Gaussian smearing, extrapolated to none. The meta-GGA r²SCAN relaxed all the atoms. The screened hybrid HSE06, the meta-GGA LAK and the GGA PBEsol are single points on its structures. Each functional's last run had a search for lower electronic states, and a free spin unless a note says otherwise. A hybrid gives the oxide the widest gap of these, and is the least suited to the metal. The learned potential PET-MAD relaxed 16 starts at this site. r²SCAN relaxed 2 of the resulting forms. Before r²SCAN's lowest form was chosen, another learned potential relaxed 64 distortions of the best so far, and r²SCAN relaxed 2 of the new forms that it gave. The lattice is the clean stack's. Every formation energy includes r²SCAN's step to a 4×4×1 mesh, which is +0.20 eV. The oxide's band edges are its bulk's in the same functional, lined up by the potential at its inner atoms. The cell is neutral, so any charge on the defect comes from the electrodes, whose Fermi level sets it. Every value is for this cell's 9.2 × 10¹³ defects per cm², with no correction to a lone defect. Inside the oxide that density favours smaller charges, lowers a positive defect's levels and raises a negative one's. No value has vibrations or temperature.", "known_errors": "Against 10 measured barriers for electrons, in stacks with stoichiometric interfaces, HSE06 was 1.34 eV off on average (42% of their size), mostly too low. That failed our check, as it did no better between like cases than predicting no change. Against 8 measured barriers for electrons, in stacks with oxidised interfaces, HSE06 was 0.80 eV off on average (25% of their size), mostly too low. That failed our check, as it did no better between like cases than predicting no change. A defect's shift of the barrier had the measured sign in 9 of 9 cases in HSE06, as a median over sites, though 7 of those medians were under 0.1 eV. No formation energy or size of a shift was checked. Where this model's barriers differ from a real gate's, a defect inside the oxide can take another charge there, and its energy differs by about its charge times that. In r²SCAN, doubling the cell's area (at one k-point) lowered the formation energies of charged defects inside the oxide by 0.07 to 0.21 eV in HfO₂ (four cases, averaging 3.5% of their mean size) and by 0.4 to 0.5 eV in SiO₂ (three, 23%). It moved two in amorphous Al₂O₃ by −0.1 and +0.7 eV, the second of which had rebuilt the small cell's glass, and two at an interface by up to 0.06 eV. A harder search, from other random starts, agreed within 0.02 eV in 22 of 23 sampled cases, and lowered one O vacancy in a glass by 1.4 eV (23%). Both used only PET-MAD. Further starts from another learned potential lowered 5 of 50 cases by over 0.1 eV, by a median of 0.4 eV (19%) and up to 4.8, and the method says whether this case had those. No search annealed, so a lower form can still be missed, above all in a glass.", "notes": ["In r²SCAN O292 has left its own site and taken the N's, so the values include that move, and the vacancy is no longer at the place given.", "In r²SCAN the bonding also changed over 5 Å from the defect (O124–Zr130), which is particular to this model, and the bands' shifts include that dipole. Atoms there moved by up to 0.9 Å, so in another cell the energy could differ by half an eV or more.", "The barrier's shift is this form's, and not the defect's in general. In r²SCAN another form, in which no atom has left its site, is 3.38 eV higher, and at this cell's density shifts it by +0.01 eV instead of −0.15."], "conventions": "A formation energy exchanges atoms with N₂ molecules. Edges and peaks count from the Fermi level, and the near atoms' places from the defect, with z rising through the oxide from interface 1 to 2. The barrier runs from the Fermi level to the oxide's conduction edge. The bands' shift fades towards a far electrode because the two are shorted. The barrier's shift follows that of the bands back to the nearer interface, and a positive one raises the electrode's effective work function.", "the_site_in_the_clean_stack_in_r²SCAN": [{"atom": "N100", "bonds_angstrom": ["Ti 2.04", "Ti 2.08", "Ti 2.15", "Ti 2.15", "Ti 2.22"], "bader_charge": -1.65}], "formation_energy_eV": {"HSE06": -0.94, "LAK": -0.64, "r²SCAN": -0.66, "PBEsol": -0.92}, "electron_barrier_of_the_clean_interface_eV": {"HSE06": 1.68, "LAK": 1.42, "r²SCAN": 1.39, "PBEsol": 1.18}, "shift_of_that_barrier_eV": {"HSE06": -0.14, "LAK": -0.15, "r²SCAN": -0.15, "PBEsol": -0.14}, "agreement_of_the_functionals": {"formation_energy": "the same sign in all, with a spread of 0.30 eV, or 38% of its mean size", "shift_of_the_barrier": "the same sign in all, with a spread of 0.01 eV, or 7% of its mean size"}, "relaxed_structure": {"r²SCAN": {"bonds_angstrom": {"Ti103": {"O294": 1.81, "N99": 2.06, "N109": 2.07, "N73": 2.18, "O292": 2.21, "N97": 2.22}, "Ti85": {"N52": 2.04, "O292": 2.08, "N74": 2.1, "N80": 2.14, "N73": 2.14, "N79": 2.14}, "Ti111": {"O125": 1.9, "N106": 2.02, "N107": 2.12, "N79": 2.15, "N99": 2.16, "O292": 2.21}, "Ti112": {"O290": 1.83, "N101": 2.02, "N108": 2.04, "N107": 2.19, "O292": 2.25, "N80": 2.25}, "Ti104": {"O121": 1.88, "N98": 1.97, "N97": 2.08, "O292": 2.33, "N101": 2.36, "N74": 2.38, "O126": 2.54}}, "distances_across_the_vacancy_angstrom": {"Ti111–Ti112": {"now": 3.08, "clean": 2.92}, "Ti103–Ti104": {"now": 3.08, "clean": 2.96}, "Ti103–Ti111": {"now": 3.17, "clean": 3.0}, "Ti85–Ti111": {"now": 3.16, "clean": 3.12}, "Ti112–Ti104": {"now": 3.32, "clean": 3.12}, "Ti85–Ti112": {"now": 3.23, "clean": 3.15}}, "new_bonds_between_host_atoms_angstrom": {"Ti85–O292": 2.08, "Ti104–O292": 2.33, "Ti111–O292": 2.21, "Ti112–O292": 2.25, "O121–Zr131": 2.32, "O124–Zr131": 2.1}, "broken_bonds_angstrom": {"Ti114–O294": 3.74, "O124–Zr130": 3.44, "Zr131–O147": 3.26, "Zr131–O292": 4.36, "Zr133–O292": 4.67}, "largest_move_of_a_host_atom_angstrom": {"within 5 Å": 2.9, "beyond": 0.93}, "near_atoms_angstrom": {"O292": [-0.07, -0.03, -0.02], "Ti85": [-0.1, -0.03, -2.1], "Ti111": [2.08, -0.51, 0.14], "Ti103": [0.34, 2.14, 0.14], "Ti112": [-0.48, -2.22, 0.23], "Ti104": [-2.29, 0.55, 0.39], "N99": [2.32, 1.63, -0.05], "O294": [0.52, 2.03, 1.94], "N79": [2.0, -0.46, -2.01], "N73": [0.25, 2.09, -2.04], "N74": [-2.14, 0.41, -1.98], "N80": [-0.38, -2.14, -2.02], "N101": [-2.43, -1.76, -0.06], "O290": [-0.41, -2.17, 2.05], "O125": [2.15, -0.84, 2.01], "N107": [1.66, -2.59, 0.01], "N97": [-1.83, 2.54, -0.04], "O121": [-1.98, 1.23, 2.11], "O126": [-3.45, -0.95, 2.08], "N52": [-0.07, -0.02, -4.14], "N106": [4.06, -0.84, -0.05], "N109": [0.56, 4.19, 0.0], "N98": [-4.21, 0.85, 0.08], "N108": [-0.69, -4.25, 0.03]}}}, "other_minima_without_the_electronic_search": {"r²SCAN": [{"eV_higher": 1.0}, {"eV_higher": 3.38}]}, "electrons": {"HSE06": {"oxide_edges_nearest_the_defect_in_the_clean_stack_eV": {"valence": -3.53, "conduction": 1.68}, "bader_charges": {"Ti103": 2.12, "Ti85": 1.95, "Ti111": 2.12, "Ti112": 2.14, "Ti104": 2.14}, "their_changes_from_the_clean_stack": {"Ti103": -0.05, "Ti85": -0.01, "Ti111": 0.02, "Ti112": 0.03, "Ti104": 0.0}, "spin_on_the_near_atoms_muB": 0.0, "shift_of_the_oxide's_bands_eV_by_distance_from_that_interface": {"4 Å": -0.14, "8 Å": -0.11, "11 Å": -0.08, "14 Å": -0.07, "18 Å": -0.06}}, "LAK": {"oxide_edges_nearest_the_defect_in_the_clean_stack_eV": {"valence": -2.86, "conduction": 1.42}, "bader_charges": {"Ti103": 2.12, "Ti85": 1.97, "Ti111": 2.12, "Ti112": 2.13, "Ti104": 2.12}, "their_changes_from_the_clean_stack": {"Ti103": -0.03, "Ti85": -0.01, "Ti111": 0.02, "Ti112": 0.02, "Ti104": -0.01}, "spin_on_the_near_atoms_muB": 0.0, "shift_of_the_oxide's_bands_eV_by_distance_from_that_interface": {"4 Å": -0.15, "8 Å": -0.12, "11 Å": -0.09, "14 Å": -0.07, "18 Å": -0.05}}, "r²SCAN": {"oxide_edges_nearest_the_defect_in_the_clean_stack_eV": {"valence": -2.76, "conduction": 1.39}, "bader_charges": {"Ti103": 2.06, "Ti85": 1.9, "Ti111": 2.06, "Ti112": 2.07, "Ti104": 2.07}, "their_changes_from_the_clean_stack": {"Ti103": -0.04, "Ti85": -0.01, "Ti111": 0.02, "Ti112": 0.03, "Ti104": 0.0}, "spin_on_the_near_atoms_muB": 0.0, "shift_of_the_oxide's_bands_eV_by_distance_from_that_interface": {"4 Å": -0.15, "8 Å": -0.11, "11 Å": -0.09, "14 Å": -0.07, "18 Å": -0.05}}, "PBEsol": {"oxide_edges_nearest_the_defect_in_the_clean_stack_eV": {"valence": -2.41, "conduction": 1.18}, "bader_charges": {"Ti103": 1.95, "Ti85": 1.8, "Ti111": 1.95, "Ti112": 1.96, "Ti104": 1.97}, "their_changes_from_the_clean_stack": {"Ti103": -0.05, "Ti85": -0.01, "Ti111": 0.02, "Ti112": 0.03, "Ti104": 0.0}, "spin_on_the_near_atoms_muB": 0.0, "shift_of_the_oxide's_bands_eV_by_distance_from_that_interface": {"4 Å": -0.15, "8 Å": -0.11, "11 Å": -0.08, "14 Å": -0.07, "18 Å": -0.05}}}, "run_times": ["search of the defect's forms with the learned potential PET-MAD (299 atoms): 308 s on 16 vCPUs (AMD EPYC).", "relaxation with r²SCAN, 6 runs (299 to 300 atoms): 106 to 671 s each on 16 vCPUs (AMD EPYC).", "single point with r²SCAN, 4 runs (299 to 300 atoms): 220 to 979 s each on 32 vCPUs (AMD EPYC).", "relaxations with a learned potential, and not DFT (299 atoms): 13 s on one shared H100.", "single point with HSE06, 2 runs (299 to 300 atoms): 459 to 587 s each on one H200.", "single point with LAK, 2 runs (299 to 300 atoms): 577 to 1,023 s each on 32 vCPUs (AMD EPYC).", "single point with PBEsol, 2 runs (299 to 300 atoms): 418 to 470 s each on 32 vCPUs (AMD EPYC)."]}